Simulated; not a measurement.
{"formula": "Zn8TeSe7", "space_group": "F-43m", "property": "point defect", "of": {"defect": "Li on Zn's site", "site": ["Zn", "16e", 0.6247, 0.6247, 0.6247]}, "method": {"name": "HSE06 supercell at one k-point, with the atoms relaxed from where r²SCAN left them after a search in PBEsol, and corrected for its size, with r²SCAN's changes of energy in a larger supercell of 128 atoms", "program": "VASP 6.6.1, with our DFT code for the band gap and the permittivities, and pydefect 0.10.1 for the correction", "known_error": "Only two deep acceptors' levels were checked, which were 0.06 and 0.13 eV deeper than measured; those tests had no larger supercell and no relaxation in the hybrid."}, "notes": ["Only the nearest neighbours are listed, so longer bonds may be left out. An element's sites are numbered in the order in which the structure lists them.", "A shallow level's depth isn't the hybrid's own, since the model takes its mass and permittivity from the study in r²SCAN.", "The remaining notes are on the crystal's structure and ground state.", "The gap in r²SCAN is typically 20 to 30% too narrow, by our tests.", "With spin–orbit coupling a gap in r²SCAN is usually too narrow, so it needn't be nearer the real one than the gap without."], "caution": "Some of these results are doubtful; see the notes after them.", "structure": {"cell": {"a": 11.449}, "sites": [["Zn", "16e", 0.1299, 0.1299, 0.1299], ["Zn", "16e", 0.6247, 0.6247, 0.6247], ["Te", "4a", 0, 0, 0], ["Se", "4b", 0.5, 0.5, 0.5], ["Se", "24g", 0.5005, 0.25, 0.25]], "relaxed_in": "r²SCAN", "starting_structure": "an ordered model of a disordered alloy, made by putting other elements into a structure from the Materials Project or the Crystallography Open Database and relaxing it with the learned potential PET-OMat"}, "values": {"host_band_gap_eV": 2.07, "stable_charges": [0, -1], "transition_levels": [{"charges": "0/-1", "above_valence_band_eV": 0.1, "below_conduction_band_eV": 1.97, "kind": "shallow acceptor"}]}, "ground_state": {"method": "r²SCAN", "program": "our DFT code", "energy_above_hull_meV_per_atom": 13, "magnetic_order": "none"}, "notes_on_the_results": {"notes": ["Charges from +1 to −1 were calculated, in a supercell of 64 atoms whose images lie 11.4 Å apart. There, at one mean-value k-point, away from Γ, VASP relaxed 19 defect structures with PBEsol, and then, with r²SCAN, the best at each charge that the defect held. A relaxation stops, often at its first step in the second functional, once it is predicted to gain under 4 meV more in the first or 8 meV in the second, and that gain is counted. One that runs out of steps may have up to 50 meV left. The size correction (after Kumagai and Oba) uses a static permittivity of 9.7. Each of two sites of Zn had its own search through the charges. The numbers here are for the site Zn2, on which the defect costs least in r²SCAN, to within 0.05 eV, at a charge of −1.", "VASP then relaxed the perfect cell and three of the defect's structures in HSE06, on the same lattice. The perfect cell's atoms moved by up to 0.02 Å, which gained 0.01 eV, and the defect's structures were given the same moves beforehand. The valence-band top is the perfect cell's highest level, moved by r²SCAN's step from its k-point to the true top. The gap of 2.07 eV is HSE06's by our DFT code on r²SCAN's structure, less the 0.05 eV by which relaxing narrowed it at the cell's k-point. These values leave out spin–orbit coupling, which narrows the ground state's gap by 0.16 eV.", "With r²SCAN, VASP also relaxed the states that are stable or nearly so in a larger supercell, of 128 atoms whose images lie 16.2 Å apart, and corrected them likewise. That changed their energies by 0.00 eV at −1. HSE06 wasn't run in that cell, and its energies at those charges are given the same changes.", "As the Fermi level rises through the gap, the defect's charge goes from 0 to −1. (0/−1) is shallow: no deeper state of its hole was found, and a hydrogen-like model with a calculated band mass of 0.69 free-electron masses binds it by roughly 0.1 eV. No positive state was found to be stable in the gap (though the crossing (+1/−1) lies only 0.17 eV inside the valence band).", "Counting from the valence-band top, the study from r²SCAN's energies, in HSE06's gap of 2.12 eV on r²SCAN's structure, has (0/−1) shallow, about 0.1 eV from the valence-band top by a hydrogen-like model.", "At a charge of −1, it has 4 Se at 2.49 Å, where Zn had 4 Se at 2.47 Å.", "At a charge of +1 it can rearrange, but the best such structure that was found misses being stable by 0.44 eV where it comes nearest: it has 4 Se at 2.38 to 2.54 Å, where Zn had 4 Se at 2.47 Å, and lies 0.5 Å off the site, and 2 Se atoms have moved 0.8 to 0.9 Å off their sites.", "In HSE06 some of the charge is in a band at a charge of 0, so that state is left out.", "The defect's own relaxation in HSE06 gained 0.05 eV at +1 and 0.01 eV at −1.", "The levels on the other site are only for information, and are from r²SCAN's energies in the first supercell, counted from HSE06's valence-band top. On Zn1 it costs 0.20 eV more in mid-gap, and has (0/−1) shallow, about 0.1 eV from the valence-band top by a hydrogen-like model.", "These further numbers aren't settled. A state at a charge of 0 isn't counted, since some of the charge is in a band. If it is counted, then by HSE06's own states, at +1, 0 and −1, (0/−1) lies 0.12 eV above the valence-band top. The energy of so spread a hole depends on the cell. At its one k-point, the perfect crystal's highest filled level lies 0.13 eV below the valence-band top, and the hole gains up to 0.09 eV by exchange with itself."]}, "run_times": {"this_property": ["Our DFT code, r²SCAN single point (16 atoms, 3×3×3 k-mesh): 9 s on 4 vCPUs (Intel Xeon 6975P-C).", "Our DFT code, HSE06 single point with band energies (16 atoms, 3×3×3 k-mesh, bands at 1 k-point): 46 s on 16 vCPUs (AMD EPYC).", "Our DFT code, r²SCAN single point with band energies (16 atoms, 4×4×4 k-mesh, bands at 4 k-points): 11 s on 4 vCPUs (AMD EPYC).", "Our DFT code, r²SCAN DFPT Γ-point phonons, permittivity and Born charges with their ground state (16 atoms, 4×4×4 k-mesh, 4×4×4 k-mesh for the density and further k-points of its own for the field's response): 81 s on 16 vCPUs (AMD EPYC).", "pydefect, finite-size charge corrections, 20 runs: 2 to 3 s each on 4 vCPUs (AMD EPYC), summing to 41 s.", "Its runs, timed or not, include those on the perfect crystal, and the semilocal search for the defect's structures."]}}